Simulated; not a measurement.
{"formula": "La2O3", "space_group": "P-3m1", "property": "barrier to an ion's migration", "of": {"ion": "La", "charge": 3, "mechanism": "vacancy", "path": "the easiest that leads in all three directions"}, "method": {"name": "r²SCAN in a supercell, on paths from nudged elastic bands in the learned potential PET-MAD", "program": "The DFT code, with UPET 0.3.1 and ASE 3.30 for the paths"}, "notes": ["The barrier is the least energy, above the lowest form of one isolated vacancy, at which the hops that were found join into one network in three directions. The energy to make the vacancy, its binding to other defects, and zero-point motion are left out.", "The supercell has 45 atoms and repeats every 9.2 Å, with the crystal's lattice held. The vacancy is made by removing La³⁺, against a uniform background charge, so no polaron goes with it. A real vacancy may take a lower charge than that.", "The potential's own values come from structures that the learned potential PET-MAD relaxed and DFT didn't. The potential was trained on r²SCAN, and has no notion of charge.", "The limiting hop is that of DFT's path, and needn't be the one that sets the potential's own barrier.", "Within one search, any second potential only recalculates the energies, with no atom moved, and its figures aren't given here.", "Fixed settings of the search for hops, unless a run says otherwise: BFGS relaxes the defect's forms to 0.015 eV/Å or for 150 steps, whichever comes first. A band starts with 5 to 9 images between its ends, and has springs of 1 eV/Å² and the improved tangent. FIRE moves it to 0.3 eV/Å or for 25 steps, and then, with its top image climbing and looser limits for the others, to 0.04 eV/Å or for 80 steps. A band that passes a resting place is split there. A top image that hasn't settled is then moved on its own, by BFGS. A hop is given up if its ends relax to other places, if over 0.12 eV/Å is left on its top image, or if an atom jumps over 2.2 Å between images. In a larger cell BFGS relaxes each form and saddle to 0.01 eV/Å or for 110 steps, with a saddle kept from moving along its band. Any band still running 120 minutes into the search is stopped, and so is any relaxation at 180 minutes.", "Fixed settings of DFT's correction of a hop: it takes up to 10 quasi-Newton steps, which start from the potential's force constants and move no atom over 0.2 Å. They end once the next is predicted to change the energy by under 0.02 eV, or 0.06 after the last that is allowed, and that change is added. A saddle whose first forces reach 0.15 eV/Å (rms) is also tested by a step off it.", "The remaining notes are on the crystal's structure and ground state.", "The gap in r²SCAN is typically 20 to 30% too narrow, by our tests."], "caution": "Some of these results are doubtful; see the notes after them.", "values": {"barrier_in_all_three_directions_eV": 2.5, "hops_calculated_in_DFT": [{"between": "two La sites", "length_Å": 3.78, "saddle_above_the_lowest_form_eV": 2.13}, {"between": "two La sites", "length_Å": 3.85, "saddle_above_the_lowest_form_eV": 2.5}], "neighbours_of_the_moving_ion": {"at_the_limiting_saddle": "4 O at 2.26 to 2.45 Å", "nearest_other_atom_there": "O at 3.08 Å", "nearest_O_there_had_they_not_moved": "1.46 to 3.02 Å", "nearest_O_when_it_is_on_its_lattice_site": "7 at 2.37 to 2.73 Å"}, "by_the_learned_potential_alone": {"barrier_in_all_three_directions_without_size_correction_eV": null, "energies_along_the_limiting_hop_without_size_correction_eV": [0.0, 0.24, 0.93, 1.46, 1.72, 1.52, 0.96, 0.24, 0.01], "limiting_hop_bows_by_Å": 0.2}}, "structure": {"cell": {"a": 3.935, "c": 6.126}, "sites": [["La", "2d", "1/3", "2/3", 0.2461], ["O", "1a", 0, 0, 0], ["O", "2d", "1/3", "2/3", 0.6461]], "relaxed_in": "r²SCAN", "starting_structure": "a calculated one from the Materials Project"}, "ground_state": {"method": "r²SCAN", "program": "dft", "energy_above_hull_meV_per_atom": 0, "magnetic_order": "none"}, "notes_on_the_results": {"notes": ["The barrier isn't corrected for the strain between the defect and its periodic copies, which is often worth 0.1 eV. The potential's correction, from a cell of 315 atoms (18.4 Å), wasn't applied, since the potential is too far from r²SCAN here. By a sum over point charges, the charge's interaction with its copies makes the barrier too high by about 3.6 eV divided by the static permittivity, which wasn't calculated.", "On the potential's vacancy and saddle, r²SCAN found forces of 0.16 eV/Å (rms). Relaxing them in r²SCAN moved atoms by up to 0.12 Å. That took 3 steps for the vacancy and 2 steps for the saddle.", "The easiest path, which crosses the crystal in the ab plane, takes 2.13 eV, by a calculation that rests partly on structures which only the potential relaxed.", "The potential's own barrier has no value, since the top of a hop that may decide the barrier changes from 1.72 to 1.00 eV between supercells of 45 and 315 atoms. Taken as they stand, its energies give 1.88 eV in this supercell.", "The search follows a limited number of forms and hops, and can miss a lower path. Of 5 candidate hops, 3 were followed to a saddle."]}, "run_times": {"this_property": ["The learned potential PET-MAD, relaxations and nudged elastic bands for a vacancy's hops (44 atoms, at least 3 paths, minima and saddles relaxed again with 314 atoms): 2.9 min on 16 vCPUs (AMD EPYC).", "The learned potential PET-MAD, finite-difference Hessian to precondition DFT's steps, 3 runs (44 atoms): 32 to 43 s each on 4 vCPUs (AMD EPYC), summing to 1.8 min.", "r²SCAN single point, 11 runs (44 atoms, 1 k-point, charged cell): 12 to 60 s each on 4 vCPUs, summing to 5.7 min.", "Together these used 76 vCPU-minutes."]}}